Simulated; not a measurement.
{"formula": "SrAgTeF", "space_group": "P4/nmm", "property": "dielectric response", "method": {"name": "r²SCAN perturbation theory, at 0 K", "program": "dft", "known_error": "In our tests against measurements, in r²SCAN, electronic permittivities over 5, in transition metals' compounds, were typically 16% too high (12 crystals), and static ones under 20 in those compounds were 13% off (10, mostly measured at room temperature)."}, "notes": ["The indices and the reflectance, at normal incidence, hold well below the gap and above the vibrations, and the polarisability is by Clausius and Mossotti's relation. A single permittivity is a mean over directions, and the single index and the reflectance follow from the mean electronic permittivity. The principal indices are listed lowest first, and the birefringence is their spread.", "Tensors have x along a and y in the plane of a and b, and a Born tensor is that of the atom at its site's listed position, with a row for each direction of the field.", "The listed frequencies are harmonic, at Γ and transverse, with each degenerate set given once. Stability away from Γ wasn't calculated.", "The values leave out spin–orbit coupling.", "The remaining notes are on the crystal's structure and ground state.", "r²SCAN puts Cu's and Ag's filled d levels too high, so such a compound's gap is typically 0.6 to 1.1 eV too narrow, and can close.", "With spin–orbit coupling a gap in r²SCAN is usually too narrow, so it needn't be nearer the real one than the gap without."], "values": {"static_permittivity": 13.4, "electronic_permittivity": 5.67, "ionic_permittivity": 7.69, "refractive_index": 2.38, "principal_refractive_indices": [2.188, 2.473, 2.473], "birefringence": 0.285, "reflectance_below_the_gap": 0.167, "electronic_polarisability_Å3_per_formula_unit": 13.2, "static_permittivity_tensor": [[13.2, 0, 0], [0, 13.2, 0], [0, 0, 13.7]], "electronic_permittivity_tensor": [[6.12, 0, 0], [0, 6.12, 0], [0, 0, 4.79]], "born_charges_e": [{"site": "Ag", "mean": 0.95, "tensor": [[1.11, 0, 0], [0, 1.11, 0], [0, 0, 0.63]]}, {"site": "Sr", "mean": 2.93, "tensor": [[2.7, 0, 0], [0, 2.7, 0], [0, 0, 3.39]]}, {"site": "Te", "mean": -2.06, "tensor": [[-2.34, 0, 0], [0, -2.34, 0], [0, 0, -1.5]]}, {"site": "F", "mean": -1.82, "tensor": [[-1.47, 0, 0], [0, -1.47, 0], [0, 0, -2.52]]}], "infrared_active_frequencies_cm-1": [52, 78, 95, 118, 207, 261], "permittivity_that_each_adds": [0.37, 0.85, 2.86, 1.15, 1.48, 0.98], "other_optical_frequencies_cm-1": [54, 72, 101, 118, 124, 151, 216, 255], "highest_polar_longitudinal_frequency_cm-1": 340}, "structure": {"origin_choice": 2, "cell": {"a": 4.333, "c": 9.692}, "sites": [["Ag", "2a", 0.75, 0.25, 0], ["Sr", "2c", 0.25, 0.25, 0.3656], ["Te", "2c", 0.25, 0.25, 0.8013], ["F", "2b", 0.75, 0.25, 0.5]], "relaxed_in": "r²SCAN", "starting_structure": "a calculated one from the Materials Project"}, "ground_state": {"method": "r²SCAN", "program": "dft", "energy_above_hull_meV_per_atom": 0, "magnetic_order": "none"}, "notes_on_the_results": {"notes": ["Of the 7.69 that the ions add to the mean permittivity, 2.86 comes from the vibration at 95 cm⁻¹ (kinetic energy 59% Te and 29% Sr), 1.48 from that at 207 cm⁻¹ (83% F and 17% Sr) and 1.15 from that at 118 cm⁻¹ (48% Te and 46% Ag). The lowest vibration that adds 0.1 or more is at 52 cm⁻¹ (62% Ag and 29% Sr), and adds 0.37. The polar vibrations' mean frequency, weighted by what each adds and taken over inverse squares, is 103 cm⁻¹.", "The lowest optical vibration's kinetic energy is 62% Ag and 29% Sr, and the highest one's 86% F.", "The structure's symmetry forbids piezoelectricity."]}, "run_times": {"this_property": ["r²SCAN DFPT Γ-point phonons, permittivity and Born charges with their ground state (8 atoms, 100 k-points, 400-point k-mesh for the field's response in a reduced basis): 1.7 min on 16 vCPUs (AMD EPYC)."]}}